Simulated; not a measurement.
{"formula": "Ba2Au2BiSb", "space_group": "P-6m2", "property": "Mössbauer parameters", "of": {"nucleus": "197Au"}, "method": {"name": "r²SCAN+rVV10", "program": "dft", "known_error": "Those of linear gold(I) were 11 to 38% too small, and those of square-planar gold(III) up to 1.9 mm/s off, most of all where the measured one is near zero."}, "notes": ["Spin–orbit coupling is left out, which can move the gradients at and beside Au, Bi and Sb. In our tests it moved some heavy elements' by next to nothing, and Bi's in Bi₂Se₃ by over half.", "The line was fitted to shifts from −1.47 to +2.45 mm/s, so one outside that range may be further off."], "caution": "The crystal's structure or ground state is in some doubt; see the notes after the results.", "values": {"sites": {"Au1": {"isomer_shift_mm_per_s": null, "quadrupole_splitting_mm_per_s": 4.1, "Vzz_1e21_V_per_m2": 38.7, "asymmetry": 0, "Vzz_axis": "along c"}, "Au2": {"isomer_shift_mm_per_s": null, "quadrupole_splitting_mm_per_s": 3.87, "Vzz_1e21_V_per_m2": 36.5, "asymmetry": 0, "Vzz_axis": "along c"}}}, "structure": {"cell": {"a": 4.844, "c": 9.289}, "sites": [["Ba", "2g", 0, 0, 0.2462], ["Au", "1c", "1/3", "2/3", 0], ["Au", "1f", "2/3", "1/3", 0.5], ["Bi", "1d", "1/3", "2/3", 0.5], ["Sb", "1e", "2/3", "1/3", 0]], "relaxed_in": "r²SCAN+rVV10", "starting_structure": "a calculated one from the Open Quantum Materials Database"}, "ground_state": {"method": "r²SCAN+rVV10", "program": "dft", "energy_above_hull_meV_per_atom": 5, "magnetic_order": "none"}, "notes_on_the_results": {"notes": ["The parameters are for atoms at rest. Velocities are for the γ ray of 77.3 keV. The splitting has the sign of eQVzz, for the ground level's tabulated quadrupole moment Q of +547 mb (Stone, IAEA, INDC(NDS)-0833, 2021). A site's number counts its element's sites in the structure's order.", "At Au1 the isomer shift comes out as +2.95 mm/s.", "At Au2 the isomer shift comes out as +3.48 mm/s.", "By Löwdin's projections in the DFT code, Au1's d orbitals hold 9.70 electrons, and dxy + dx²−y² − (dxz + dyz)/2 − dz² is −0.05, with z along the axis of Vzz; Au2's d orbitals hold 9.71 electrons, and dxy + dx²−y² − (dxz + dyz)/2 − dz² is −0.05, with z along the axis of Vzz. These counts move charge from anions to cations, so they compare only between sites with like neighbours, and to about 0.03 electron. A positive imbalance makes Vzz more positive, but uneven p orbitals, which aren't counted, often outweigh it.", "The isomer shift is against a source in Pt, from the density at the nucleus by a straight line that is fitted to the measured shifts of 12 sites. It misses those by nearly a fifth of their range, so the shift isn't given as a value.", "The remaining notes are on the crystal's structure and ground state.", "The ground state's bands, in r²SCAN+rVV10, touch or overlap only slightly, and that functional can close a real gap."]}, "run_times": {"this_property": ["r²SCAN+rVV10 single point with electric field gradients (6 atoms, 2,601 k-points): 90 s on 4 vCPUs (Intel Xeon).", "r²SCAN+rVV10 single point with electric field gradients on a coarser k-mesh as a check (6 atoms, 1,183 k-points): 46 s on 4 vCPUs (Intel Xeon).", "r²SCAN+rVV10 single point (6 atoms, 256 k-points): 20 s on 4 vCPUs (AMD EPYC).", "Together these used 10 vCPU-minutes."]}}